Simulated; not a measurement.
{"fragment": "dmpd", "formula": "C7H11", "abbreviations": {"dmpd": "2,4-dimethylpentadienyl, C7H11"}, "face": "Ru(10-15)", "about": "Part of a network of reactions for the thermal atomic layer deposition of Ru on itself. The slab was cut from the crystal at rev-vdW-DF2's lattice (a = 2.711, c = 4.276 Å), and is 7.2 Å thick, with its lowest 50% of atoms held. It has narrow (0001) terraces, between steps of both close-packed sorts. In rev-vdW-DF2's tests of this slab with Cl, CO and an adatom, a finer k-mesh than the energies' moved an energy of adsorption by up to 0.01 eV (0.6%), a wider cell (where the site was the same) by 0.01 eV (0.6%), and more held layers by 0.13 eV (7.0%), where the percentages are of those energies' mean size.", "method": "Plane-wave PAW DFT. rev-vdW-DF2 made the structures and vibrations, from starts that learned potentials proposed, and r²SCAN+rVV10, optB88-vdW and RPBE are single points on those structures. optB88-vdW is close kin to rev-vdW-DF2, so their agreement shows little, and RPBE has no dispersion, so it binds large fragments too weakly. A star marks what is adsorbed. Each fragment is alone in its cell on a clean face, where a film that grows is crowded and rough. Energies are electronic, with no zero-point energy unless they say so. The slab is Ru80, with its lowest 40 atoms held, in a cell of 1.35 nm² by 25 Å, with a dipole correction. Its k-mesh is 2×2 shifted for structures and 3×3 for energies, which are extrapolated from a Gaussian smearing of 0.2 eV. Each energy had a search for lower electronic states. rev-vdW-DF2's also tested for a magnet, and the other methods have spin only where it found one. Free molecules and solids were relaxed in rev-vdW-DF2 too, in cells and meshes of their own, and each method has one cutoff for them and the slab. Atoms count as bonded within 1.22 times the sum of their covalent radii plus 0.1 Å, and hollows of different stacking aren't told apart. Wavenumbers are with the slab held still, so by the reduced mass the stretch of a bond to one of its atoms is too low, by up to about half where that atom is much the lighter.", "search": "The learned potential PET-MAD relaxed 112 starts, which were made by docking it at random sites. It then tried 96 changes to the lowest. Another learned potential relaxed 144 more starts. DFT relaxed 5 of the proposed structures.", "known_errors": ["Against 9 binding energies of H, O and small molecules on Ru, Rh and Ir, derived from measurements, the mean absolute error was 0.33 eV (29% of the mean size) in rev-vdW-DF2, 0.49 (43%) in r²SCAN+rVV10, 0.33 (29%) in optB88-vdW and 0.29 (25%) in RPBE. In rev-vdW-DF2, all of them were too strong. RPBE's error is mostly that of NH₃ and two alkanes, which it binds too weakly or not at all. In rev-vdW-DF2, 7 differences between them of over 0.2 eV (0.61 on average) were 25% off, and 100% had the right sign. So rev-vdW-DF2 missed our pass mark (0.2 eV and 25%, with differences under 50% off and 85% right in sign). Trends between faces are barely tested. No measured case had a halogen, a precursor or a large ligand, or was on Mo or a compound.", "A random 75 early fragments were searched again, about three times as hard and from another seed. In rev-vdW-DF2 that found a state over 0.1 eV lower (3% of a mean formation energy) in 6 of them, by at most 0.8 eV. The larger ones among them had had about 50 to 65 starts on PET-MAD, where later ones have 112."], "first_starts_that_became_something_else_on_PET-MAD": {"CH3C(CH2)CC(CH2)CH3* + H*": 1}, "formation_energy_eV": {"reaction": "7 CH4(g) → dmpd* + 8.5 H2(g)", "rev-vdW-DF2": 3.17, "r²SCAN+rVV10": 3.53, "optB88-vdW": 3.22, "RPBE": 5.78, "range": "2.61 eV, 66% of their mean size (0.36 eV without RPBE)", "signs": "agree"}, "in_rev-vdW-DF2": {"bonded": "C to 1 Ru (×3); C to 2 Ru (×2)", "bonds_to_the_slab_Å": {"C1–Ru(s)": [2.21], "C4–Ru(s)": [2.15], "C9–Ru(s)": [2.46, 2.46], "C11–Ru(s)": [2.15], "C12–Ru(s)": [2.21, 2.53]}, "own_bonds_Å": {"C1–C4": 1.45, "C4–C5": 1.51, "C4–C9": 1.46, "C9–C11": 1.46, "C11–C12": 1.45, "C11–C15": 1.51}, "bader_charge_e": -0.46, "bader_charges_e": {"C1": -0.21, "C4": -0.08, "C5": 0.03, "C9": -0.13, "C11": -0.08, "C12": -0.21, "C15": 0.03}, "work_function_eV": {"clean": 4.87, "with_it": 4.29}, "d_band_centre_of_the_bonded_atoms_when_clean_eV": -1.32, "largest_move_of_a_slab_atom_Å": 0.07, "wavenumbers_cm-1": "72 75 95 159 175 181 191 276 304 307 337 351 391 451 505 536 573 682 687 743 826 837 902 909 958 964 984 993 1005 1034 1179 1247 1292 1312 1346 1355 1379 1383 1387 1408 1422 1430 1450 2813 2815 2913 2920 2985 2995 3010 3019 3022 3049 3050", "poses_and_their_eV_above_it_on_the_structures_mesh": [["C to 1 Ru (×3); C to 2 Ru (×2)", 0.0], ["C to 2 Ru; C to 1 Ru (×4)", 0.08], ["C to 1 Ru (×3); C to 2 Ru (×2)", 0.19], ["C to 1 Ru (×5)", 0.28]], "structure_Å": "C1 0.00 0.00 1.84; H2 1.02 0.22 2.19; H3 -0.33 -1.03 2.10; C4 -1.03 1.02 1.95; C5 -2.44 0.60 2.25; H6 -2.56 -0.48 2.07; H7 -2.67 0.80 3.31; H8 -3.19 1.11 1.64; C9 -0.56 2.40 1.95; H10 0.50 2.51 2.19; C11 -1.31 3.65 1.95; C12 -0.52 4.86 1.84; H13 -1.06 5.80 2.09; H14 0.51 4.87 2.18; C15 -2.78 3.76 2.26; H16 -3.13 4.79 2.06; H17 -3.41 3.09 1.66; H18 -2.96 3.54 3.33; Ru(s) -0.34 1.04 -0.08; Ru(s) -0.64 3.77 -0.08; Ru(s) -0.89 6.45 -0.10"}, "run_times": ["a search for a fragment's poses with the learned potential PET-MAD (98 atoms): 1,185 s on 16 vCPUs (Intel Xeon).", "relaxations with a learned potential, and not DFT (98 atoms): 23 s on one shared H100.", "rev-vdW-DF2 relaxation of a slab, 6 runs (80 to 98 atoms): 45 to 577 s each on 16 vCPUs (AMD EPYC, Intel Xeon).", "rev-vdW-DF2 single point on a slab, with a search for lower electronic states, 4 runs (80 to 98 atoms): 31 to 1,347 s each on 16 vCPUs (AMD EPYC, Intel Xeon).", "r²SCAN+rVV10 single point on a slab, with a search for lower electronic states, 2 runs (80 to 98 atoms): 170 to 897 s each on 16 vCPUs (AMD EPYC, Intel Xeon).", "optB88-vdW single point on a slab, with a search for lower electronic states, 2 runs (80 to 98 atoms): 45 to 75 s each on 16 vCPUs (AMD EPYC).", "RPBE single point on a slab, with a search for lower electronic states, 2 runs (80 to 98 atoms): 39 to 152 s each on 16 vCPUs (AMD EPYC, Intel Xeon).", "rev-vdW-DF2 force constants of an adsorbate by finite differences in the DFT code, 3 runs (98 atoms): 1,598 to 2,498 s each on 16 vCPUs (Intel Xeon)."]}